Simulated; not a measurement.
{"formula": "Nb9VO25", "space_group": "I-4", "property": "band gap", "method": {"name": "HSE06, without phonons or spin–orbit coupling, but for the values that name the coupling", "program": "dft", "known_error": "In our tests on 25 oxides of early transition metals to which it gave 2 to 4 eV, HSE06 missed the measured gap, mostly an edge of absorption, by 0.4 eV on average, and was usually too wide."}, "notes": ["Coordinates of k are in the reciprocal axes of the conventional cell."], "values": {"band_gap_eV": 3.51, "gap_type": "indirect", "valence_top_at": "zone-boundary point k = (0.5, 0.5, 0.5)", "conduction_bottom_at": "Γ", "least_direct_gap_eV": 3.72, "least_direct_gap_at": "Γ", "band_gap_with_spin_orbit_eV": 3.51}, "structure": {"cell": {"a": 15.79, "c": 3.818}, "sites": [["Nb", "2a", 0, 0, 0], ["Nb", "8g", 0.106, 0.2183, 0.0002], ["Nb", "8g", 0.1161, 0.6752, 0.992], ["V", "2c", 0, 0.5, 0.25], ["O", "2b", 0, 0, 0.5], ["O", "8g", 0.012, 0.7204, 0.9924], ["O", "8g", 0.0515, 0.116, 0.0013], ["O", "8g", 0.055, 0.4271, 0.4894], ["O", "8g", 0.112, 0.2513, 0.4979], ["O", "8g", 0.1473, 0.6584, 0.5012], ["O", "8g", 0.1764, 0.783, 0.0076]], "relaxed_in": "r²SCAN", "starting_structure": "a calculated one from the Materials Project"}, "ground_state": {"method": "r²SCAN", "program": "dft", "energy_above_hull_meV_per_atom": 0, "band_gap_eV": 2.54, "magnetic_order": "none"}, "notes_on_the_results": {"notes": ["Spin–orbit coupling doesn't change the gap in r²SCAN on this structure, and so is taken not to change HSE06's."]}, "run_times": {"this_property": ["HSE06 single point with band energies (35 atoms, 24 k-points, bands at 3 k-points): 2.2 min on 16 vCPUs (Intel Xeon).", "r²SCAN+SOC single point with band energies (35 atoms, 24 k-points, with a search for the band edges over many further k-points): 1.7 min on 16 vCPUs (AMD EPYC).", "Together these used 62 vCPU-minutes.", "Of these, the runs added for a study of the band edges with spin–orbit coupling (methods run: r²SCAN+SOC) used 27 vCPU-minutes.", "A calculation may also rest on runs that weren't added for it."]}}